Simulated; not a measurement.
{"formula": "Li4VO4F", "space_group": "Cc", "property": "effective masses", "method": {"name": "r²SCAN without spin–orbit coupling or phonons, as the bare bands' conductivity masses, averaged over each edge's carriers at 300 K", "program": "The DFT code and BoltzTraP2 26.3.1"}, "notes": ["A carrier's mass is the harmonic mean over directions.", "The distance to the next band is the least at one k-point, among the states within 0.1 eV of the edge.", "Values are capped at 50 mₑ. A heavier mass is only rough, and the interpolation's noise can make it far too light.", "Coordinates of k are in the reciprocal axes of the conventional cell.", "The remaining notes are on the crystal's structure and ground state.", "In a chromate or an alkali metal's vanadate, the gap in r²SCAN can be too wide, as four were by 15 to 23% in our tests."], "caution": "Some of these results are doubtful; see the notes after them.", "values": {"electron_mass_mₑ": 13, "electron_masses_by_direction_mₑ": {"along b": 7.9, "along a": 10, "along c": "over 50"}, "electron_density_of_states_mass_mₑ": 15, "effective_density_of_conduction_states_at_300_K_per_cm3": 1.4e+21, "conduction_bottom_at": "zone-boundary point k = (0.5, 0.5, 0)", "distance_to_the_next_conduction_band_eV": 0.0, "hole_mass_mₑ": 9.6, "hole_masses_by_direction_mₑ": {"along c": 6.3, "along b": 11, "along a": 17}, "hole_density_of_states_mass_mₑ": 9.0, "effective_density_of_valence_states_at_300_K_per_cm3": 6.8e+20, "valence_top_at": "Γ", "distance_to_the_next_valence_band_eV": 0.0}, "structure": {"cell": {"a": 5.934, "b": 8.447, "c": 8.78, "beta": 90.27}, "sites": [["Li", "4a", 0, 0.1044, 0], ["Li", "4a", -0.0052, 0.3082, 0.5071], ["Li", "4a", 0.2234, 0.1789, 0.7116], ["Li", "4a", 0.3968, 0.1206, 0.3873], ["V", "4a", 0.2065, 0.4139, 0.1941], ["O", "4a", 0.0049, 0.3139, 0.0934], ["O", "4a", 0.114, 0.3949, 0.7127], ["O", "4a", 0.2458, 0.3267, 0.3682], ["O", "4a", 0.4571, 0.4049, 0.0979], ["F", "4a", 0.2726, 0.0834, 0.8988]], "relaxed_in": "r²SCAN", "starting_structure": "a calculated one from the Materials Project"}, "ground_state": {"method": "r²SCAN", "program": "dft", "energy_above_hull_meV_per_atom": 41, "magnetic_order": "none"}, "notes_on_the_results": {"notes": ["Electrons, whose edge lies at the zone-boundary point k = (0.5, 0.5, 0): 7.86 mₑ along b, 9.99 along a and 100 along c, with a harmonic mean of 12.7. Their density-of-states mass, with all bands and valleys, is 14.7 mₑ. At the edge's own wavevector, the next band lies 0.15 eV higher. Among the states within 0.1 eV of the edge, that vertical distance falls to zero.", "The remaining notes are on the crystal's structure and ground state.", "Learned potentials relaxed some other structures of this formula and put them higher, and DFT didn't calculate them, so one may still be lower."], "on_the_method": {"known_error": "We have no test on bands as narrow as its electrons' and holes', whose masses depend strongly on the functional, and whose real carriers often hop as small polarons."}}, "run_times": {"this_property": ["r²SCAN single point with band energies, 5 runs (20 atoms, 48 k-points): from 8 s (bands at 49 k-points) to 45 s (bands at 320 k-points) on 16 vCPUs (Intel Xeon), summing to 2.2 min.", "BoltzTraP2, band interpolation and Boltzmann transport (20 atoms, 10 bands, 387 irreducible k-points): 8 s on 4 vCPUs (AMD EPYC).", "Together these used 36 vCPU-minutes."]}}